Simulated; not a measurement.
{"series": "Ions by the loss of Cl from CHClX2, in the gas", "what_changes": "the ligand X", "about": "These values are gathered from the members' own records, and the series may have further members that aren't given here. A pair of members is compared in the methods that have both. The methods disagree on it if two put it in opposite orders, each by more than any stated margin, and it's otherwise too close to tell if one is within that margin. Signs are counted likewise. A percentage is null where the mean size is within the margin. Agreement between methods doesn't show that they're right.", "quantities": [{"quantity": "the threshold at 0 K of dissociative attachment, with the electron on what is lost, in eV", "methods_and_checks": ["A threshold is the least energy that an electron has to bring for the parts at rest, with no barrier or resonance calculated, and a negative one means that the step gives out energy. Single points in PySCF, in a triple-zeta basis with diffuse functions (quadruple zeta for CCSD(T)), on ωB97X-D3(BJ) structures, with a shared spin–orbit shift and, unless the value is vertical, zero-point energy. A member may never have been made. Each ion has the lowest form that any start reached. Other isomers weren't searched for, and may lie lower. Thresholds of attachment aren't checked against measurements."], "members": [{"member": "e⁻ + CHF2Cl → CHF2 + Cl⁻ (X = F)", "ωB97M-V": 0.12, "PBE0-D3(BJ)": 0.09, "r²SCAN-D4": -0.02, "B2GP-PLYP-D3(BJ)": 0.02, "CCSD(T)": 0.12}, {"member": "e⁻ + CHClBr2 → CHBr2 + Cl⁻ (X = Br)", "ωB97M-V": -0.37, "PBE0-D3(BJ)": -0.41, "r²SCAN-D4": -0.55, "B2GP-PLYP-D3(BJ)": -0.4, "CCSD(T)": -0.37}, {"member": "e⁻ + CHClI2 → CHI2 + Cl⁻ (X = I)", "ωB97M-V": -0.44, "PBE0-D3(BJ)": -0.47, "r²SCAN-D4": -0.63, "B2GP-PLYP-D3(BJ)": -0.45, "CCSD(T)": -0.46}], "agreement": {"margin": 0.05, "all methods": {"on_each_member's_sign": {"agree": 2, "disagree": 0, "too_close_to_tell": 1}, "on_each_pair's_order": {"agree": 2, "disagree": 0, "too_close_to_tell": 1}}, "PBE0-D3(BJ) against ωB97M-V": {"on_each_member's_sign": {"agree": 3, "disagree": 0}, "on_each_pair's_order": {"agree": 3, "disagree": 0}, "mean_difference": -0.0333, "mean_absolute_difference_as_percent_of_the_mean_size": 10.8, "mean_absolute_difference_in_changes_between_members_as_percent_of_their_mean_size": 1.8}, "r²SCAN-D4 against ωB97M-V": {"on_each_member's_sign": {"agree": 2, "disagree": 0, "too_close_to_tell": 1}, "on_each_pair's_order": {"agree": 3, "disagree": 0}, "mean_difference": -0.17, "mean_absolute_difference_as_percent_of_the_mean_size": 54.8, "mean_absolute_difference_in_changes_between_members_as_percent_of_their_mean_size": 8.9}, "B2GP-PLYP-D3(BJ) against ωB97M-V": {"on_each_member's_sign": {"agree": 2, "disagree": 0, "too_close_to_tell": 1}, "on_each_pair's_order": {"agree": 2, "disagree": 0, "too_close_to_tell": 1}, "mean_difference": -0.0467, "mean_absolute_difference_as_percent_of_the_mean_size": 15.1, "mean_absolute_difference_in_changes_between_members_as_percent_of_their_mean_size": 16.1}, "CCSD(T) against ωB97M-V": {"on_each_member's_sign": {"agree": 3, "disagree": 0}, "on_each_pair's_order": {"agree": 3, "disagree": 0}, "mean_difference": -0.00667, "mean_absolute_difference_as_percent_of_the_mean_size": 2.2, "mean_absolute_difference_in_changes_between_members_as_percent_of_their_mean_size": 3.6}}}, {"quantity": "the threshold at 0 K of dissociative ionisation, in eV", "methods_and_checks": ["A threshold is the least energy that an electron has to bring for the parts at rest, with no barrier or resonance calculated, and a negative one means that the step gives out energy. Single points in PySCF, in a triple-zeta basis with diffuse functions (quadruple zeta for CCSD(T)), on ωB97X-D3(BJ) structures, with a shared spin–orbit shift and, unless the value is vertical, zero-point energy. A member may never have been made. Each ion has the lowest form that any start reached. Other isomers weren't searched for, and may lie lower. The check that follows covers only the members that are marked as within it. On 16 measured thresholds of dissociative ionisation (of halomethanes, three hydrides and three carbonyls), ωB97M-V is off by a mean of 0.25 eV (2.1%), which passes the limit of 3% that was set beforehand, as do its trends."], "members": [{"member": "e⁻ + CHF2Cl → CHF2⁺ + Cl + 2 e⁻ (X = F)", "note": "It's within the check.", "ωB97M-V": 12.3, "PBE0-D3(BJ)": 12.39, "r²SCAN-D4": 12.38, "B2GP-PLYP-D3(BJ)": 12.24, "CCSD(T)": 12.32}, {"member": "e⁻ + CHClBr2 → CHBr2⁺ + Cl + 2 e⁻ (X = Br)", "note": "It's within the check.", "ωB97M-V": 11.26, "PBE0-D3(BJ)": 11.23, "r²SCAN-D4": 11.14, "B2GP-PLYP-D3(BJ)": 11.13, "CCSD(T)": 11.23}, {"member": "e⁻ + CHClI2 → CHI2⁺ + Cl + 2 e⁻ (X = I)", "note": "It's within the check.", "ωB97M-V": 10.97, "PBE0-D3(BJ)": 10.87, "r²SCAN-D4": 10.74, "B2GP-PLYP-D3(BJ)": 10.74, "CCSD(T)": 10.8}], "agreement": {"margin": 0.05, "all methods": {"on_each_member's_sign": {"agree": 3, "disagree": 0}, "on_each_pair's_order": {"agree": 3, "disagree": 0}}, "PBE0-D3(BJ) against ωB97M-V": {"on_each_member's_sign": {"agree": 3, "disagree": 0}, "on_each_pair's_order": {"agree": 3, "disagree": 0}, "mean_difference": -0.0133, "mean_absolute_difference_as_percent_of_the_mean_size": 0.6, "mean_absolute_difference_in_changes_between_members_as_percent_of_their_mean_size": 14.3}, "r²SCAN-D4 against ωB97M-V": {"on_each_member's_sign": {"agree": 3, "disagree": 0}, "on_each_pair's_order": {"agree": 3, "disagree": 0}, "mean_difference": -0.09, "mean_absolute_difference_as_percent_of_the_mean_size": 1.2, "mean_absolute_difference_in_changes_between_members_as_percent_of_their_mean_size": 23.3}, "B2GP-PLYP-D3(BJ) against ωB97M-V": {"on_each_member's_sign": {"agree": 3, "disagree": 0}, "on_each_pair's_order": {"agree": 3, "disagree": 0}, "mean_difference": -0.14, "mean_absolute_difference_as_percent_of_the_mean_size": 1.2, "mean_absolute_difference_in_changes_between_members_as_percent_of_their_mean_size": 12.8}, "CCSD(T) against ωB97M-V": {"on_each_member's_sign": {"agree": 3, "disagree": 0}, "on_each_pair's_order": {"agree": 3, "disagree": 0}, "mean_difference": -0.06, "mean_absolute_difference_as_percent_of_the_mean_size": 0.6, "mean_absolute_difference_in_changes_between_members_as_percent_of_their_mean_size": 14.3}}}, {"quantity": "the threshold at 0 K of dissociative attachment, with the electron on what remains, in eV", "methods_and_checks": ["A threshold is the least energy that an electron has to bring for the parts at rest, with no barrier or resonance calculated, and a negative one means that the step gives out energy. Single points in PySCF, in a triple-zeta basis with diffuse functions (quadruple zeta for CCSD(T)), on ωB97X-D3(BJ) structures, with a shared spin–orbit shift and, unless the value is vertical, zero-point energy. A member may never have been made. Each ion has the lowest form that any start reached. Other isomers weren't searched for, and may lie lower. Thresholds of attachment aren't checked against measurements."], "members": [{"member": "e⁻ + CHF2Cl → CHF2⁻ + Cl (X = F)", "ωB97M-V": 2.96, "PBE0-D3(BJ)": 3.13, "r²SCAN-D4": 3.08, "B2GP-PLYP-D3(BJ)": 2.93, "CCSD(T)": 2.94}, {"member": "e⁻ + CHClBr2 → CHBr2⁻ + Cl (X = Br)", "ωB97M-V": 1.52, "PBE0-D3(BJ)": 1.58, "r²SCAN-D4": 1.47, "B2GP-PLYP-D3(BJ)": 1.49, "CCSD(T)": 1.42}, {"member": "e⁻ + CHClI2 → CHI2⁻ + Cl (X = I)", "ωB97M-V": 1.25, "PBE0-D3(BJ)": 1.27, "r²SCAN-D4": 1.15, "B2GP-PLYP-D3(BJ)": 1.23, "CCSD(T)": 1.13}], "agreement": {"margin": 0.05, "all methods": {"on_each_member's_sign": {"agree": 3, "disagree": 0}, "on_each_pair's_order": {"agree": 3, "disagree": 0}}, "PBE0-D3(BJ) against ωB97M-V": {"on_each_member's_sign": {"agree": 3, "disagree": 0}, "on_each_pair's_order": {"agree": 3, "disagree": 0}, "mean_difference": 0.0833, "mean_absolute_difference_as_percent_of_the_mean_size": 4.4, "mean_absolute_difference_in_changes_between_members_as_percent_of_their_mean_size": 8.8}, "r²SCAN-D4 against ωB97M-V": {"on_each_member's_sign": {"agree": 3, "disagree": 0}, "on_each_pair's_order": {"agree": 3, "disagree": 0}, "mean_difference": -0.01, "mean_absolute_difference_as_percent_of_the_mean_size": 4.7, "mean_absolute_difference_in_changes_between_members_as_percent_of_their_mean_size": 12.9}, "B2GP-PLYP-D3(BJ) against ωB97M-V": {"on_each_member's_sign": {"agree": 3, "disagree": 0}, "on_each_pair's_order": {"agree": 3, "disagree": 0}, "mean_difference": -0.0267, "mean_absolute_difference_as_percent_of_the_mean_size": 1.4, "mean_absolute_difference_in_changes_between_members_as_percent_of_their_mean_size": 0.6}, "CCSD(T) against ωB97M-V": {"on_each_member's_sign": {"agree": 3, "disagree": 0}, "on_each_pair's_order": {"agree": 3, "disagree": 0}, "mean_difference": -0.08, "mean_absolute_difference_as_percent_of_the_mean_size": 4.2, "mean_absolute_difference_in_changes_between_members_as_percent_of_their_mean_size": 5.8}}}]}